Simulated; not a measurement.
{"formula": "Au3SnP7", "space_group": "P2_1/m", "property": "point defect", "of": {"defect": "Si on P's site", "site": ["P", "4f", 0.1653, 0.0788, 0.8337]}, "method": {"name": "r²SCAN supercell at one k-point, searched from several starting structures in PBEsol, corrected for its size, and set against HSE06's band edges", "program": "VASP 6.6.1, with our DFT code for the band edges and the permittivity, and pydefect 0.10.1 for the correction", "known_error": "Twenty-four acceptors' levels were 0.26 eV from measured ones on average, and mostly too deep; formation energies were 0.5 eV off for Schottky and Frenkel pairs, nearly all in halides, and a like calculation of neutral oxygen vacancies was 0.8 eV off."}, "notes": ["Only the nearest neighbours are listed, so longer bonds may be left out."], "caution": "Some of these results are doubtful; see the notes after them.", "values": {"host_band_gap_eV": 0.47, "stable_charges": [0, -1], "transition_levels": [{"charges": "0/-1", "above_valence_band_eV": 0.02, "below_conduction_band_eV": 0.46, "kind": "shallow acceptor"}], "formation_energy_with_fermi_level_at_valence_band_top_eV": {"0": 0.49, "-1": 0.5}, "formation_energy_with_fermi_level_in_mid_gap_eV": 0.27, "growth_for_these_energies": {"favours_the_defect": "most", "chemical_potentials_from_elements_at_0_K_eV": {"Si": -0.32, "P": -0.08}, "in_equilibrium_with": ["solid SnP from our own calculations", "solid AuSiP from the Materials Project"]}}, "structure": {"cell": {"a": 6.331, "b": 11.06, "c": 6.449, "beta": 108.72}, "sites": [["Au", "2e", 0.0715, 0.25, 0.3157], ["Au", "4f", 0.3146, 0.6, 0.6881], ["Sn", "2e", 0.69, 0.25, 0.9585], ["P", "2e", 0.2635, 0.25, 0.7146], ["P", "4f", 0.1653, 0.0788, 0.8337], ["P", "4f", 0.2004, 0.5882, 0.2908], ["P", "4f", 0.2812, 0.0917, 0.195]], "relaxed_in": "r²SCAN", "starting_structure": "a calculated one from the Materials Project"}, "ground_state": {"method": "r²SCAN", "program": "our DFT code", "energy_above_hull_meV_per_atom": 0, "magnetic_order": "none"}, "notes_on_the_results": {"notes": ["Charges from +1 to −1 were calculated, in a supercell of 66 atoms whose images lie 10.4 Å apart. There, at one mean-value k-point, away from Γ, VASP relaxed ten defect structures with PBEsol, and then, with r²SCAN, the best at each charge that the defect held. A relaxation stops, often at its first step in the second functional, once it is predicted to gain under 4 meV more in the first or 8 meV in the second, and that gain is counted. One that runs out of steps may have up to 50 meV left. The size correction (after Kumagai and Oba) uses a static permittivity of 16.7 to 19.2 by axis, from our DFT code's perturbation theory with r²SCAN. That functional gives this crystal a direct gap of only 0.41 eV, so the permittivity is a rough one, from a coarse k-mesh that avoids the points of high symmetry. Of three sites it is on the one that is lowest at a charge of −1, by 0.03 and 0.19 eV in PBEsol. Its other charges were started only there, and on another site its levels may differ. Of the four sites that P has, only three were calculated.", "Aligned by the mean electrostatic potential, HSE06's valence-band top lies 0.25 eV below r²SCAN's, and its conduction-band bottom 0.09 eV above r²SCAN's, whose gap is 0.13 eV with the supercell's settings. These values leave out spin–orbit coupling, which widens the ground state's gap by 0.02 eV. Unless it is said below, a deep level stays put while those edges move, so its depth changes by that edge's shift.", "The level (0/−1) is shallow: no deeper state of its hole was found by a search that began in PBEsol, and a hydrogen-like model with a calculated band mass of 0.38 free-electron masses binds it by roughly 0.017 eV.", "At a charge of −1, it has 3 P at 2.25 Å and 1 Au at 2.43 Å, where P had 3 P at 2.20 Å and 1 Au at 2.50 Å.", "With the Fermi level at the valence-band top, the formation energy is 0.94 eV at a charge of +1. By these runs that charge is never stable, and in a larger cell the defect may not keep it.", "The remaining notes are on the crystal's structure and ground state.", "In r²SCAN, a gap as narrow as this crystal's is often half the real one, or less."]}, "run_times": {"this_property": ["Our DFT code, r²SCAN single point (22 atoms, 24 k-points): 18 s on 4 vCPUs (AMD EPYC).", "Our DFT code, HSE06 single point with band energies, 3 runs (22 atoms, 40 k-points): from 3.0 min (bands at 4 k-points) to 4.3 min (bands at 10 k-points) on 32 vCPUs (AMD EPYC), summing to 12 min.", "Our DFT code, r²SCAN single point with band energies (22 atoms, 48 k-points, bands at 4 k-points): 10 s on 16 vCPUs (AMD EPYC).", "Our DFT code, r²SCAN DFPT permittivity and Born charges with their ground state (22 atoms, 18 k-points): 3.5 min on 16 vCPUs (AMD EPYC).", "Our DFT code, r²SCAN DFPT Γ-point phonons with their ground state (22 atoms, 18 k-points): 26 min on 16 vCPUs (AMD EPYC).", "pydefect, finite-size charge corrections, 10 runs: 2 to 3 s each on 4 vCPUs (AMD EPYC), summing to 21 s.", "Its runs, timed or not, include those on the perfect crystal, and any on an element, but not those behind its hull of competing phases."]}}